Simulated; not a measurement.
{"formula": "Zr2Fe3Ni4", "space_group": "C2/m", "property": "orbital make-up of the electronic states", "method": {"name": "r²SCAN, with Löwdin's projections of the states", "program": "our DFT code", "known_error": "In our tests on 61 crystals, our DFT code and VASP agreed within 0.05 eV on a centre and 1 point on a share nine times in ten, but another choice of orbitals often changes a share by 10 to 60% of itself, and typically moves a centre by 0.1 eV, or by 0.3 for an early metal's d and 0.7 for a metal's p."}, "notes": ["Our DFT code projects the states on free atoms' orbitals, made orthogonal by Löwdin's method, and our own script averages over energy, so counts and shares are approximate.", "A shell's centre is the mean energy of the middle 80% of its filled states, over all its element's atoms, and its marks are the means around their 10% and 90% points. Its count includes its share of the bonds, so a formally empty shell has one too.", "Energies are from the Fermi level, and states are counted down to −12 eV, or −17 for Zr 4d. A shell may have gaps between its marks, so its centre is a mean and needn't be a level. Weight in a distant band can pull a mark far out, and the centre too.", "Densities of states are of both spins, and are converged to about 5%, except beside narrow peaks and in dips. Those at the Fermi level are averaged over about 0.1 eV, so beside a steep edge they take in its tail.", "The rest of the states lies in shells that aren't named, such as most elements' outer s, or in no orbital, as between the atoms. Most metals' empty p shells aren't projected on, so their neighbours' counts and shares take in part of that weight.", "The remaining notes are on the crystal's structure and ground state.", "r²SCAN puts the magnetic metals Cr, Fe and Co too low in energy beside many of their compounds, so one that has been made can seem unstable, most of all where that element is among its competing phases.", "r²SCAN can give a metal moments that are too large, or that the real one lacks, and can choose the wrong order."], "caution": "The crystal's structure or ground state is in some doubt; see the notes after the results.", "values": {"filled_shells": {"Zr 4d": {"electrons_per_atom": 3.2, "centre_eV": -2.56, "lower_mark_eV": -4.7, "upper_mark_eV": -0.5}, "Fe 3d": {"electrons_per_atom": 6.8, "centre_eV": -2.72, "lower_mark_eV": -4.6, "upper_mark_eV": -0.8}, "Ni 3d": {"electrons_per_atom": 8.8, "centre_eV": -2.12, "lower_mark_eV": -3.6, "upper_mark_eV": -0.8}}, "states_at_the_fermi_level_per_eV_per_atom": 0.71, "mean_states_per_eV_per_atom_in_ranges_from_the_fermi_level": {"−1.5 to 0 eV": 1.28, "−0.3 to 0 eV": 0.78, "0 to 0.3 eV": 0.73, "0 to 1.5 eV": 0.72}, "shares_at_the_fermi_level_percent": {"Fe 3d": 35, "Ni 3d": 32, "Zr 4d": 18, "the rest": 15}, "states_at_the_fermi_level_per_eV_per_atom_of_its_element": {"Zr 4d": 0.59, "Fe 3d": 0.75, "Ni 3d": 0.51}}, "structure": {"cell": {"a": 4.716, "b": 8.327, "c": 6.417, "beta": 108.35}, "sites": [["Zr", "4i", 0.3751, 0, 0.7181], ["Fe", "2a", 0, 0, 0], ["Fe", "4e", 0.25, 0.25, 0], ["Ni", "8j", 0.1425, 0.1649, 0.3404]], "relaxed_in": "r²SCAN", "starting_structure": "a calculated one, made by putting other elements into a structure from the Materials Project or the Crystallography Open Database and relaxing it with the learned potential PET-OMat"}, "ground_state": {"method": "r²SCAN", "program": "our DFT code", "energy_above_hull_meV_per_atom": 57, "magnetic_order": "ferromagnetic", "kind_of_order_is_decided_in_this_method": false}, "notes_on_the_results": {"notes": ["Within 1.5 eV of the Fermi level the density of states, per eV and atom and averaged over about 0.1 eV, is highest (1.90) at the lower end of that range. Within 1.5 eV of the Fermi level it is lowest (0.60) at +1.10 eV.", "The remaining notes are on the crystal's structure and ground state.", "The magnetic order is undecided, since the lowest states are too close to rank with confidence."]}, "run_times": {"this_property": ["Our DFT code, r²SCAN single point with density of states (9 atoms, 486 k-points, 3,179-point k-mesh for the density of states, spin-polarised): 1.8 min on 16 vCPUs (AMD EPYC)."]}}